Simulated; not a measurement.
{"what": "Modifying a surface, as before an etch: OH replaced by Br, on a rearranged form of hydroxylated tetragonal SrTiO₃(001), SrO-ended, with OH that bridge two Sr and lattice OH", "coverage": "6 exchanges in the cell, which is 5.0 per nm², or 3/2 for each (1×1) cell of the unreconstructed face (a tetragonal cell, with twice the cubic one's area)", "series": "The coverage changes, through 1, 2, 4, 6 and 8 in the cell.", "method": "Plane-wave PAW DFT in our DFT code, with a smooth cutoff centred on 570 eV, a Γ-centred 2×2 mesh, a dipole correction, and Gaussian smearing of 0.02 eV, extrapolated to zero. Slabs and gases were relaxed in r²SCAN+rVV10. RPBE, rev-vdW-DF2 and HSE06 are single points on the r²SCAN+rVV10 structures and lattice, and of those only rev-vdW-DF2 has dispersion. The cell keeps the untreated lattice, so a modified layer can be strained. Energies have no zero-point, thermal or spin–orbit terms, and none is a barrier. Each slab's energy had a search for lower electronic states, spin-polarised ones included (a lighter one in HSE06). Each gas is the lowest of a few shapes, in each functional's own lowest spin, which needn't be the measured ground state.", "starting_surface": "Sr₂₄Ti₁₆H₁₆O₆₄, over 121.1 Å². The slab was cut from the bulk crystal, with 5 planes, of which the lowest 2 are held. Water was split on it, at places that were sought with the learned potential PET-MAD and ranked in r²SCAN+rVV10. Its back has the same ending, which is held too. This slab is the plain cut of the crystal's low-temperature form, and leaves out any reconstruction of the real face. Its octahedra have turned to tilt mainly about an axis in the plane, unlike the bare slab's. Its indices are the cubic cell's. All that, and any count in its name, describes the surface as it was first made. A further search with nothing added, on learned potentials and then in DFT, found a rearranged form, which is the start here. Its energy against the first, in eV a cell, is -0.54 in r²SCAN+rVV10, -0.67 in RPBE and -0.52 in rev-vdW-DF2. Back bonds broken: none. New ones: none. A real surface needn't have this form.", "search": "Basin hopping with short anneals, on the learned potentials PET-MAD-XS and PET-MAD-S (1.6), which have no spin, tried 7,675 structures, with the added atoms on the surface, in its bonds and beneath it. From the lowest, 400 more were tried on another learned potential. The lowest from a search that began on the surface as it was first made was a start and a candidate too. The lowest structures with other added elements were also tried here, first on a learned potential. The surface's own atoms could move, but none was added or lost beyond the exchange, which fixes only the net composition. A structure didn't count if a molecule had come off (but for a hydride that hydrogen bonds hold), if two like added atoms had bonded, if one lay among the held atoms, or if it stood over 6 Å above the starting top. DFT calculated 22 of them and relaxed 17, with PET-MAD-S choosing the optimiser's steps. The lowest in this cell needn't be the real surface's form, nor one that it can reach.", "known_errors": "This surface's values haven't been checked against measurements. On elemental metals, r²SCAN+rVV10 overbound 14 measured adatoms by a mean 12% of their bonds (0.41 eV), and RPBE erred by 5%. Against nine measured enthalpies of reactions among main-group gases, the bare electronic energies were off by a mean 2% (0.16 eV) in r²SCAN+rVV10, 8% in RPBE, 5% in rev-vdW-DF2 and 2% in HSE06. Against four of tungsten's fluorides, which also lack spin–orbit coupling, r²SCAN+rVV10 overbound by a mean 7% (0.9 eV). Removal energies haven't been checked against measurements, and aren't etch rates. They can jump by several eV between coverages, with how well the hole heals. Of about 1,600 whose remaining atoms another calculation also reached, a fifth were over 10% lower with the rest in its lowest known form. RPBE's removal energies can be far below the others'. In one test each on Si, TiN and HfO₂, relaxing the slabs in RPBE at its own volume raised them by 1, 5 and 19% (up to 0.65 eV), which closed under a fifth of that difference. A second search, twice as hard and from another seed, ended over 0.05 eV a cell above or below the first in 3 of 78 plain overlayers, and in 33 of 76 rebuilt layers. Those 33 differed by a median 3% of the mean reaction energy (0.04 eV), and four by over 10%. On the same structures and one k-point, VASP differed from our DFT code by a mean 0.7% in both 173 reaction energies (0.01 eV) and 100 removal energies (0.03 eV). Lower structures can still have been missed. A rebuilt layer's shift of levels depends on the structure that its search ended in, which all the methods share. In 76 such layers a second search moved it by a mean 22% (0.24 eV) in r²SCAN+rVV10, and by up to 2 eV, with a change of sign. It moved 78 plain overlayers' shifts by a mean 4%, and seven of those by 0.05 to 0.5 eV.", "lowest_structure_in_r²SCAN+rVV10": "Back bonds broken in the cell, besides those of the atoms that were exchanged: 4 (1 of them to the starting surface's bridging OH, NHₓ or F). Added atoms that lie beneath a neighbour: 0. Atoms other than H, N, O, S and halogens that lie over 1.2 Å from the starting places that they best match: 1 Sr (up to 2.0 Å; 1 lifted by over 1.5 Å, and at most 1.7). New bonds among the surface's own atoms: 1 Sr–O. These changes count from the rearranged start. Of the back bonds of the surface as it was first made it breaks fewer (3), so some may only undo that rearrangement. New bonds to the starting surface's terminal groups aren't counted, though those can take part. Formed, and still on the surface: 1 H₂O (1 bonded to an atom of the surface).", "reaction_energies_eV (negative is downhill)": [{"reaction": "OH(surface) + HBr(g) → Br(surface) + H₂O(g)", "mean_from_the_starting_surface": {"r²SCAN+rVV10": -0.86, "RPBE": -0.85, "rev-vdW-DF2": -0.78, "HSE06": -0.87}, "methods_on_its_sign": "they agree", "mean_from_4_to_6_in_the_cell": {"r²SCAN+rVV10": -0.45, "RPBE": -0.61, "rev-vdW-DF2": -0.43, "HSE06": -0.46}}, {"reaction": "OH(surface) + 1/2 Br₂(g) → Br(surface) + 1/2 O₂(g) + 1/2 H₂(g)", "mean_from_the_starting_surface": {"r²SCAN+rVV10": 1.1, "RPBE": 1.04, "rev-vdW-DF2": 1.2, "HSE06": 1.21}, "methods_on_its_sign": "they agree"}], "taking_off_an_atom": {"about": "The energy to take one atom of the surface into the gas, alone or with ligands from within 5 Å. PET-MAD-S ranked up to 12 unlike atoms that have enough within that reach, mostly with only their own and the nearest others, and DFT relaxed what the easiest of those left behind. That had no further search, so each value is an upper bound on its reaction's energy in this cell. A lone atom was taken from a modified site. Bonds and moves are net changes, since a like atom can drop into the hole. Only these products were tried.", "from_this_surface": [{"leaves_as": "SrBr₂(g)", "its_unpaired_electrons_in_r²SCAN+rVV10": 0, "energy_eV": {"r²SCAN+rVV10": 3.9, "RPBE": 2.24, "rev-vdW-DF2": 3.59, "HSE06": 2.97}, "methods_on_the_sign": "they agree", "bonds_cut": {"Sr–Br": 4, "Sr–O": 2}, "its_ligands": "It had 2 of its 2 ligands already.", "atoms_tried": 8, "largest_move_of_the_rest_Å": 0.89}]}, "the_modified_layer": {"about": "All in r²SCAN+rVV10, as means over each group. For the surface's own atoms, two numbers are the values before and after the modification. Bonds are judged by distance. A back bond joins two of the starting surface's atoms, other than H and terminal groups, and counts as broken once it's 25% longer or another atom has gone into it. ICOHP (more negative for a stronger covalent bond, and not a bond energy) and the bond order ICOBI come from our DFT code's own, still provisional projection, and compare only between bonds of the same elements. Bader's charges are left out where their basins are in doubt. Löwdin's depend on the projection, and show only trends. An H on an anion can lie near enough to Sr to count as bonded to it, here and in the removals, which is only a contact.", "added_atoms": [{"atoms": "2 Br, bonded to 4 Sr", "height_over_those_Å": 1.17, "Bader_charge_e": -0.79, "Löwdin_charge_e": -0.65, "Br–Sr": {"length_Å": 3.15, "range_Å": [3.07, 3.26], "ICOHP_eV": -0.78, "ICOBI": 0.11}}, {"atoms": "2 Br, bonded to 2 Sr", "height_over_those_Å": 1.89, "Bader_charge_e": -0.79, "Löwdin_charge_e": -0.7, "Br–Sr": {"length_Å": 3.041, "range_Å": [3.0, 3.1], "ICOHP_eV": -1.09, "ICOBI": 0.18}}, {"atoms": "1 Br, bonded to 3 Sr", "height_over_those_Å": 1.98, "Bader_charge_e": -0.81, "Löwdin_charge_e": -0.72, "Br–Sr": {"length_Å": 3.202, "range_Å": [3.09, 3.3], "ICOHP_eV": -0.86, "ICOBI": 0.14}}, {"atoms": "1 Br, bonded to 4 Sr and 1 Ti", "height_over_those_Å": 1.18, "Bader_charge_e": -0.8, "Löwdin_charge_e": -0.65, "Br–Ti": {"length_Å": 3.153, "ICOHP_eV": -0.8, "ICOBI": 0.14}, "Br–Sr": {"length_Å": 3.189, "range_Å": [3.05, 3.33], "ICOHP_eV": -0.73, "ICOBI": 0.1}}], "lowest_and_highest_added_atom_over_the_starting_top_Å": [-1.44, 0.26], "mean_distance_to_the_nearest_like_added_atom_Å": {"Br": 4.03}, "the_surface's_atoms": [{"atoms": "6 Sr, bonded to 2 Br of the added atoms", "rise_Å": 0.03, "Bader_charge_e": [1.63, 1.61], "change_of_Löwdin_charge_e": -0.05, "back_bonds_an_atom": {"before": 6.0, "kept": 4.3, "lost_in_the_exchange": 1.7, "new": {"O": 1.0}}, "kept_back_bonds": {"to": "O", "length_Å": [2.625, 2.644], "ICOHP_eV": [-0.69, -0.66], "ICOBI": [0.088, 0.082]}}, {"atoms": "1 Sr, bonded to 3 Br of the added atoms", "rise_Å": 0.16, "Bader_charge_e": [1.63, 1.61], "change_of_Löwdin_charge_e": -0.06, "back_bonds_an_atom": {"before": 6.0, "kept": 4.0, "lost_in_the_exchange": 2.0, "new": {"O": 1.0}}, "kept_back_bonds": {"to": "O", "length_Å": [2.636, 2.684], "ICOHP_eV": [-0.66, -0.61], "ICOBI": [0.083, 0.075]}}, {"atoms": "1 lifted Sr, bonded to 4 Br of the added atoms", "rise_Å": 1.69, "Bader_charge_e": [1.63, 1.63], "change_of_Löwdin_charge_e": -0.06, "back_bonds_an_atom": {"before": 6.0, "kept": 2.0, "broken": 4.0}, "kept_back_bonds": {"to": "O", "length_Å": [2.55, 2.587], "ICOHP_eV": [-0.93, -0.85], "ICOBI": [0.122, 0.114]}}, {"atoms": "1 Ti, bonded to 1 Br of the added atoms", "rise_Å": -0.03, "Bader_charge_e": [2.33, 2.27], "change_of_Löwdin_charge_e": -0.04, "back_bonds_an_atom": {"before": 6.0, "kept": 5.0, "lost_in_the_exchange": 1.0}, "kept_back_bonds": {"to": "O", "length_Å": [1.93, 1.914], "ICOHP_eV": [-4.83, -5.06], "ICOBI": [0.715, 0.774]}}], "broken_back_bonds_in_the_cell": 4}, "levels_eV": {"about": "The edges are the highest filled and lowest empty levels on the mesh, from the vacuum over the top face. The whole slab's are often states of its untreated back, so the upper half's take only levels with a third or more of their weight above about the starting slab's middle, and can jump by 1 eV or more as a level crosses that share. They are a thin slab's, which may be surface states, and aren't the bulk's ionisation energy or electron affinity.", "edges": {"r²SCAN+rVV10": {"before": {"whole_slab": [-4.96, -2.39], "upper_half": [-4.97, -2.39]}, "after": {"whole_slab": [-7.03, -4.67], "upper_half": [-7.03, -4.48]}}, "HSE06": {"before": {"whole_slab": [-5.65, -1.96], "upper_half": [-5.66, -1.96]}, "after": {"whole_slab": [-7.54, -4.25], "upper_half": [-7.54, -4.05]}}}, "rise_of_the_vacuum_level_over_the_held_atoms'_potential": {"r²SCAN+rVV10": 2.3, "RPBE": 2.21, "rev-vdW-DF2": 2.19, "HSE06": 2.32}}, "other_structures": {"others_that_r²SCAN+rVV10_relaxed_to_within_0.01_to_0.2_eV_a_cell": 4, "some_with_other_sites_or_bonds (which needn't be the next lowest)": [{"r²SCAN+rVV10_energy_above_this_one_eV_a_cell": 0.0, "added_atoms": "3 Br bonded to 4 Sr; 2 Br bonded to 2 Sr; 1 Br bonded to 3 Sr. Broken bonds of the surface's own: 4. New ones: 1."}, {"r²SCAN+rVV10_energy_above_this_one_eV_a_cell": 0.46, "added_atoms": "4 Br bonded to 2 Sr; 2 Br bonded to 4 Sr. Broken bonds of the surface's own: 0. New ones: 1."}]}, "structure": {"about": "Relaxed in r²SCAN+rVV10, in Cartesian Å, and without its 81 deepest atoms.", "cell": [[11.005, 0.0, 0.0], [0.0, 11.005, 0.0], [0.0, 0.0, 32.0]], "added": ["Br 0.92 6.57 15.15", "Br 4.54 8.83 14.95", "Br 6.25 4.25 14.92", "Br 0.01 0.03 13.58", "Br 8.32 8.21 13.48", "Br 2.79 2.90 13.45"], "others": ["H 9.20 3.97 15.18", "H 10.36 4.94 14.74", "O 9.74 4.25 14.42", "Sr 3.66 6.06 14.00", "Sr 8.12 5.29 12.52", "Sr 0.27 7.98 12.47", "Sr 2.95 10.82 12.40", "Sr 10.87 2.97 12.37", "O 5.53 0.17 12.31", "O 2.89 8.02 12.31", "O 8.27 2.65 12.30", "Sr 5.61 2.75 12.30", "O 5.40 5.77 12.27", "Sr 8.18 0.10 12.25", "O 10.69 5.57 12.22", "Sr 5.52 8.30 12.17", "O 1.38 1.36 10.73", "O 1.41 9.65 10.71", "O 9.69 9.64 10.68", "O 6.96 9.67 10.60", "O 6.87 4.15 10.56", "O 1.31 4.05 10.53", "Ti 2.77 8.14 10.51", "Ti 5.50 0.03 10.49", "Ti 0.00 5.51 10.48", "Ti 5.42 5.49 10.47", "Ti 8.26 2.78 10.46"]}, "run_times": ["r²SCAN+rVV10 relaxation of the starting surface in our DFT code, with other functionals' single points, 2 runs (120 atoms): 995 to 2,414 s each on 16 vCPUs (Intel Xeon).", "r²SCAN+rVV10 relaxations of a gas in our DFT code, with other functionals' single points, 6 runs (2 to 3 atoms): 29 to 800 s each on 8 vCPUs (AMD EPYC, AMD EPYC 9755).", "relaxations with the treatment undone, on the learned potential PET-MAD-S (1.6): 79 s on 16 vCPUs (Intel Xeon 6975P-C).", "HSE06 single points in our DFT code, from r²SCAN+rVV10's states, 2 runs (114 to 120 atoms): 66 to 123 s each on one H100.", "basin hopping on the learned potentials PET-MAD-XS and PET-MAD-S (1.6), 3 runs (114 atoms): 1,172 to 1,718 s each on 16 vCPUs (AMD EPYC).", "random changes to structures, with no calculation, 2 runs: 9 to 16 s each on 4 vCPUs (AMD EPYC).", "relaxations with a learned potential, and not DFT, 3 runs (114 atoms): 2 to 26 s each on one shared H100.", "r²SCAN+rVV10 relaxations of a coverage's candidates in our DFT code, with other functionals' single points (114 atoms): 3,249 s on 16 vCPUs (AMD EPYC).", "r²SCAN+rVV10 relaxations of the surfaces that products leave behind, in our DFT code, with other functionals' single points (111 atoms): 1,157 s on 16 vCPUs (Intel Xeon)."]}